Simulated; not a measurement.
{"formula": "YCoO3", "space_group": "Pnma", "property": "Bader charges", "method": {"name": "r²SCAN+U (U = 2.3 eV on Co), with Bader's analysis of the density", "program": "our DFT code", "known_error": "In our tests on over 100 crystals, our DFT code's and VASP's mean charges of an element differed by 0.01 e in the median, and by about 0.3 e at most, in perchlorates, where our DFT code's match a calculation with all the electrons."}, "notes": ["A Bader charge is not an oxidation state: in a salt it's usually smaller, and in an alloy it also counts how the atoms share the space.", "Our own script averages the atoms' charges, and gives any maximum of the density on a bond between two like atoms of a non-metal or metalloid to those atoms.", "The remaining notes are on the crystal's structure and ground state.", "In a compound of low-spin Fe, Co or Ni without moments, the gap in r²SCAN+U can be too wide as well as too narrow."], "structure": {"cell": {"a": 5.403, "b": 7.371, "c": 5.146}, "sites": [["Y", "4c", 0.0676, 0.25, 0.4826], ["Co", "4a", 0, 0, 0], ["O", "4c", 0.4738, 0.25, 0.5961], ["O", "8d", 0.2005, 0.5488, 0.6957]], "relaxed_in": "r²SCAN+U (U = 2.3 eV on Co)", "starting_structure": "a calculated one from the Materials Project"}, "values": {"mean_charges_e": {"Y": 2.25, "Co": 1.5, "O": -1.25}, "mean_basin_volumes_Å3": {"Y": 11.6, "Co": 7.2, "O": 10.8}}, "ground_state": {"method": "r²SCAN+U", "program": "our DFT code", "energy_above_hull_meV_per_atom": 8, "magnetic_order": "none"}, "run_times": {"this_property": ["Our DFT code, r²SCAN+U single point with Bader charges (20 atoms, 200 k-points): 33 s on 4 vCPUs (AMD EPYC)."]}}